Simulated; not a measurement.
{"formula": "Ca6Ag3Ge5", "space_group": "Cm", "property": "relaxed structure and formation energy", "method": {"name": "r²SCAN", "program": "dft", "known_error": "On alloys and other crystals with few anions or none in our tests, it missed measured formation enthalpies by 0.05 eV per atom and volumes by 1.5% on average. Its competing phases and elements may have used any of our builds. Put on one zero, their energies agreed within 0.13 meV per atom in nine of ten, but about one magnetic run in fifty ended in another state."}, "notes": ["A learned potential took the relaxation's first steps, and DFT finished it. No distortion of lower symmetry was looked for, except any that an order of spins or orbitals brings, so the crystal may be unstable against one.", "The hull is built from a list of measured and predicted phases of these elements, in the same method. Most of those were relaxed by a learned potential and then loosely by DFT, which in a few left the potential's cell as it was.", "In our tests the cohesive energies of 22 transition metals missed by 0.4 eV per atom on average, and a compound carries its elements' errors in proportion.", "The states at the Fermi level are averaged over about 0.1 eV.", "A label such as Ca1 counts that element's sites, in the structure's order.", "The formation energy is relative to fcc Ca, fcc Ag and diamond Ge.", "Our list of phases has no other structure of this formula, so none was compared.", "The relaxed crystal is itself among the listed phases, one from the Materials Project."], "values": {"formation_energy_eV_per_atom": -0.612, "energy_above_hull_meV_per_atom": 0, "cohesive_energy_eV_per_atom": 3.51, "band_gap_eV": 0.0, "states_at_fermi_level_per_eV_per_atom": 0.4, "unenhanced_sommerfeld_coefficient_mJ_per_K2_per_mol_of_atoms": 0.93, "density_g_per_cm3": 4.64, "volume_Å3_per_atom": 23.71, "magnetic_order": "none", "dimensions_of_bonding": 3, "is_polar": true, "nearest_neighbours_Å": {"Ge–Ge": 2.55, "Ag–Ge": 2.62, "Ca–Ag": 3.09, "Ca–Ge": 3.09}, "neighbours": {"Ca1 and Ca4": "7 Ge at 3.09 to 3.21 Å and 6 Ca at 3.59 to 3.93 Å", "Ca2": "7 Ag at 3.09 to 3.51 Å, 4 Ge (2 at 3.16 and 2 at 3.19 Å) and 4 Ca (1 at 3.63, 1 at 3.74 and 2 at 3.98 Å)", "Ca3": "5 Ge (2 at 3.15, 2 at 3.34 and 1 at 3.35 Å), 6 Ag (2 at 3.15, 3 at 3.19 and 1 at 3.39 Å) and 2 Ca at 3.61 and 3.74 Å", "Ca5": "6 Ge at 3.09 to 3.23 Å, 2 Ag at 3.21 Å and 6 Ca at 3.60 to 3.93 Å", "Ca6": "5 Ge (2 at 3.14, 1 at 3.15 and 2 at 3.21 Å), 3 Ag (1 at 3.17 and 2 at 3.29 Å) and 7 Ca at 3.59 to 4.08 Å", "Ag1": "2 Ge at 2.67 and 2.76 Å, 2 Ag at 2.75 Å and 6 Ca at 3.09 to 3.39 Å", "Ag2": "1 Ge at 2.63 Å, 3 Ag (2 at 2.75 and 1 at 2.98 Å) and 6 Ca at 3.15 to 3.51 Å", "Ag3": "3 Ge (2 at 2.62 and 1 at 2.69 Å), 1 Ag at 2.98 Å and 6 Ca (3 at 3.19, 2 at 3.21 and 1 at 3.33 Å)", "Ge1": "4 Ag (2 at 2.62, 1 at 2.63 and 1 at 2.76 Å) and 6 Ca at 3.09 to 3.35 Å", "Ge2 and Ge5": "2 Ge at 2.55 to 2.57 Å (104 to 105° apart) and 7 Ca at 3.12 to 3.21 Å", "Ge3 and Ge4": "1 Ge at 2.56 to 2.57 Å, 1 Ag at 2.67 to 2.69 Å (Ge–Ge–Ag 106 to 110°) and 7 Ca at 3.09 to 3.23 Å"}, "lowest_mixture_of_other_formulas": [{"formula": "CaGe", "space_group": "Cmcm", "share_of_atoms": 0.694, "formation_energy_eV_per_atom": -0.757, "structure_is_from": "the Materials Project"}, {"formula": "Ca2Ag7", "space_group": "Cmcm", "share_of_atoms": 0.276, "formation_energy_eV_per_atom": -0.218, "structure_is_from": "the Materials Project"}, {"formula": "Ca2Ge", "space_group": "Pnma", "share_of_atoms": 0.031, "formation_energy_eV_per_atom": -0.723, "structure_is_from": "the Materials Project"}], "energy_above_that_mixture_meV_per_atom": -5}, "structure": {"cell": {"a": 10.859, "b": 4.53, "c": 14.351, "beta": 109.88}, "sites": [["Ca", "2a", 0, 0, 0], ["Ca", "2a", 0.064, 0, 0.5397], ["Ca", "2a", 0.1372, 0, 0.3029], ["Ca", "2a", 0.2053, 0, 0.8467], ["Ca", "2a", 0.3414, 0, 0.1498], ["Ca", "2a", 0.8642, 0, 0.6977], ["Ag", "2a", 0.3674, 0, 0.5322], ["Ag", "2a", 0.7206, 0, 0.4649], ["Ag", "2a", 0.8473, 0, 0.3101], ["Ge", "2a", 0.4649, 0, 0.3779], ["Ge", "2a", 0.4987, 0, 0.8494], ["Ge", "2a", 0.5749, 0, 0.6992], ["Ge", "2a", 0.6291, 0, 0.1488], ["Ge", "2a", 0.7089, 0, 0.9992]], "relaxed_in": "r²SCAN", "before_relaxation": {"source": "a calculated one from the Materials Project", "space_group": "Cm", "cell": {"a": 10.895, "b": 4.527, "c": 14.366, "beta": 109.9}, "sites": [["Ca", "2a", 0, 0, 0], ["Ca", "2a", 0.0636, 0, 0.5393], ["Ca", "2a", 0.1381, 0, 0.3034], ["Ca", "2a", 0.2057, 0, 0.8467], ["Ca", "2a", 0.3423, 0, 0.1499], ["Ca", "2a", 0.8638, 0, 0.697], ["Ag", "2a", 0.3674, 0, 0.5322], ["Ag", "2a", 0.7203, 0, 0.4651], ["Ag", "2a", 0.8478, 0, 0.3097], ["Ge", "2a", 0.4657, 0, 0.3776], ["Ge", "2a", 0.4992, 0, 0.8494], ["Ge", "2a", 0.5751, 0, 0.6993], ["Ge", "2a", 0.6297, 0, 0.1488], ["Ge", "2a", 0.7088, 0, 0.9991]]}}, "notes_on_the_results": {"notes": ["No moments survive from a start with parallel spins."]}, "run_times": {"relaxation_and_ground_state": ["The learned potential PET-MAD, first guess at the structure, which DFT may not use (14 atoms): 16 s on 4 vCPUs (AMD EPYC).", "r²SCAN single point, 2 runs (14 atoms): 28 s (120 k-points, light settings) and 34 s (36 k-points, spin-polarised) on 4 vCPUs (AMD EPYC).", "r²SCAN single point, 2 runs (14 atoms): 17 s (120 k-points, spin-polarised, light settings) and 25 s (288 k-points) on 16 vCPUs (AMD EPYC).", "r²SCAN relaxation (14 atoms, 144 k-points, 5 steps): 21 s on 16 vCPUs (AMD EPYC).", "r²SCAN single point with band energies (14 atoms, 144 k-points, bands at 232 k-points): 63 s on 16 vCPUs (AMD EPYC).", "Together these used 39 vCPU-minutes."]}}